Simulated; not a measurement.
{"formula": "SrCdAsI", "space_group": "R-3m", "property": "band gap", "method": {"name": "HSE06, without phonons or spin–orbit coupling, but for the values that name the coupling", "program": "dft", "known_error": "In our tests on 150 semiconductors to which it gave 1 to 4 eV, HSE06 missed the measured gap by 0.3 eV on average, and was up to about 1 eV too narrow in ionic ones."}, "notes": ["The change that spin–orbit coupling makes to the gap is from HSE06 made self-consistent with it.", "In our tests on 16 gaps under 4 eV, HSE06 with the coupling was 0.2 eV narrower than measured on average, and it can be 1 eV narrower in an ionic crystal.", "Coordinates of k are in the reciprocal axes of the conventional cell."], "values": {"band_gap_eV": 1.42, "gap_type": "indirect, but nearly direct", "valence_top_at": "Γ", "conduction_bottom_at": "zone-boundary point k = (0, 0, 1.5)", "least_direct_gap_eV": 1.43, "least_direct_gap_at": "zone-boundary point k = (0, 0, 1.5)", "band_gap_with_spin_orbit_eV": 1.3, "least_direct_gap_with_spin_orbit_eV": 1.31}, "structure": {"cell": {"a": 4.51, "c": 43.893}, "sites": [["Sr", "6c", 0, 0, 0.0838], ["Cd", "6c", 0, 0, 0.3111], ["As", "6c", 0, 0, 0.3751], ["I", "6c", 0, 0, 0.2056]], "relaxed_in": "r²SCAN+rVV10", "starting_structure": "a calculated one from the Alexandria database"}, "ground_state": {"method": "r²SCAN+rVV10", "program": "dft", "energy_above_hull_meV_per_atom": 18, "band_gap_eV": 1.08, "band_gap_with_spin_orbit_eV": 0.97, "magnetic_order": "none"}, "notes_on_the_results": {"notes": ["At their nearest, the two edges' k-points lie 0.21 Å⁻¹ apart."]}, "run_times": {"this_property": ["HSE06 single point with band energies, 2 runs (8 atoms, bands at 1 k-point): 9 s (16 k-points) and 46 s (100 k-points) on 16 vCPUs (Intel Xeon).", "HSE06+SOC single point with band energies (8 atoms, 16 k-points, bands at 1 k-point): 48 s on 16 vCPUs (AMD EPYC).", "Together these used 27 vCPU-minutes."]}}